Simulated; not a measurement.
{"formula": "ZrO2", "space_group": "P4/n", "property": "refractive index and optical absorption", "method": {"name": "r²SCAN by independent particles, moved to HSE06's gap, without excitons, local fields, phonons or spin–orbit coupling", "program": "dft", "known_error": "In our tests on 54 crystals with direct gaps over 1.2 eV, it missed the refractive index measured below the gap by 3% on average, while Abbe numbers were about a quarter too high, and absorption near the edge was often only half the measured."}, "notes": ["The remaining notes are on the crystal's structure and ground state.", "The gap in r²SCAN is typically 20 to 30% too narrow, by our tests."], "structure": {"origin_choice": 2, "cell": {"a": 8.081, "c": 5.03}, "sites": [["Zr", "2c", 0.25, 0.25, 0.1819], ["Zr", "8g", 0.0751, 0.6177, 0.2458], ["O", "2a", 0.25, 0.75, 0], ["O", "2b", 0.25, 0.75, 0.5], ["O", "8g", 0.0432, 0.1607, 0.9248], ["O", "8g", 0.0462, 0.36, 0.3885]], "relaxed_in": "r²SCAN", "starting_structure": "a calculated one from the Materials Project"}, "values": {"refractive_index_at_long_wavelengths": 2.19, "electronic_permittivity": 4.81, "refractive_index_at_589_nm": 2.24, "birefringence_at_long_wavelengths": 0.003, "birefringence_at_589_nm": 0.004, "abbe_number": 39, "onset_of_direct_absorption_at_1_per_μm_eV": 5.35, "onset_above_band_gap_eV": 0.33, "onset_of_direct_absorption_at_10_per_μm_eV": 5.78, "direct_absorption_at_589_nm_per_μm": 0, "efficiency_of_an_ideal_solar_cell_0.5_μm_thick_by_direct_absorption_percent": 0.0}, "measured": ["Measured on ZrO2 (phase not stated): electronic permittivity 4.8 (from refractive index squared).", "Measured on ZrO2 (phase not stated): electronic permittivity 4.8 (refractive index squared).", "Measured on ZrO2 (phase not stated): refractive index 2.19.", "Measured on ZrO2 (phase not stated): refractive index 2.13.", "Measured on ZrO2 (phase not stated): refractive index 2.1 (at 633 nm).", "Measured on ZrO2 (baddeleyite, P21/c): size of the birefringence 0.07 (greatest minus least index).", "Measured on ZrO2 (baddeleyite, P21/c): size of the birefringence 0.07 (single crystal, at 589 nm)."], "ground_state": {"method": "r²SCAN", "program": "dft", "energy_above_hull_meV_per_atom": 48, "magnetic_order": "none"}, "notes_on_the_results": {"notes": ["Every transition is moved up by 1.10 eV, which makes the least direct gap 5.22 eV, as in HSE06. The band gap in HSE06 is 5.02 eV, and without phonons nothing is absorbed between the two.", "The transition across r²SCAN's least direct gap, at Z, is weak: its Kane energy 2|p|²/m is 0.07 eV, as a mean over polarisations (0.11 across c and 0.00 along c). Several states lie at each end, and the Kane energy is summed over those at one end. The first transition at that point whose mean Kane energy is 1 eV or more lies 0.69 eV higher.", "The polarisations' onsets lie close together: their spread, from where one reaches 1 per μm to where all do, is 0.04 eV.", "Up to 12 eV, the mean ε₂, smoothed by 0.1 eV, has a peak of 9.7 at 10.2 eV.", "The onsets share the error of HSE06's gap. In our tests on crystals other than halides to which it gave 4 to 6 eV, HSE06 missed 14 measured band gaps by 0.4 eV on average, nearly always too narrow, and 28 edges of absorption by as much, either way.", "The remaining notes are on the crystal's structure and ground state.", "The crystal lies 48 meV per atom above another structure of this formula, a measured one (COD 2300296) in space group P2_1/c."]}, "run_times": {"this_property": ["HSE06 single point with band energies (30 atoms, 16 k-points, bands at 2 k-points): 19 s on 16 vCPUs (AMD EPYC).", "r²SCAN single point with independent-particle optics (30 atoms, 48 k-points, 12-point k-mesh for the optics, 247 bands, k·p interpolation between the k-points): 2.2 min on 4 vCPUs (AMD EPYC).", "r²SCAN single point with independent-particle optics (30 atoms, 48 k-points, 1 k-point for the optics, 98 empty bands): 30 s on 4 vCPUs (AMD EPYC).", "Together these used 16 vCPU-minutes."]}}